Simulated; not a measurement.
{"title": "A matched pair for the selective deposition of HfO₂: HfI₄, with hexyne as the inhibitor, on Cu(111) and on SiO₂", "precursor": "HfI₄ [hafnium tetraiodide]", "inhibitor": "hexyne [3-hexyne]", "co-reactant": "H₂O [water]", "series": ["Selective deposition: each precursor, after hexyne [3-hexyne], on two surfaces. The first is bare Cu(111), and the second is amorphous SiO₂ with 4.1 OH per nm²", "Selective deposition: HfI₄ [hafnium tetraiodide], after each inhibitor, on two surfaces. The first is bare Cu(111), and the second is amorphous SiO₂ with 4.1 OH per nm²"], "method": "Plane-wave PAW DFT, on periodic slabs. Learned potentials quenched any glass and proposed the poses and paths, and r²SCAN+rVV10 refined the lowest, so it gives the structures, bond lengths and charges. The other functionals' energies are single points on those structures, with hybrids only where the slab has a gap. A lower pose or path may exist, and only a few sorts of first reaction were searched. On a layer those were up to three sorts at what is left of the surface, and one attack on the inhibitor.", "known_errors": "Such calculations failed our test of whether they predict a measured selectivity. A kinetic rule, which we fixed beforehand, turned their energies into a call of growth on one surface, on the other, or with no selectivity. It was right for 22 of 50 published cases (44%), where always saying “no selectivity” is right for 25. Of the 25 selective cases it got 6 and had 3 backwards, and it called 9 of the other 25 selective. Where all the functionals agreed it was right for 19 of 38. On 24 further cases it got 11, as does that same guess. This tests the slabs, the energies and that rule together, and says nothing of any one energy's accuracy. The simpler comparisons of rates that are given here weren't tested themselves, and neither they nor the methods' agreement should be read as a forecast of whether or where a film grows. Each surface is one small, ideal patch, which is taken to stay as it is. A rate is that of the most reactive site that was found, however scarce, so a face with few such sites can seem as reactive as one with many. Steps, grain boundaries, dirt, later reactions, the precursor's decomposition in the gas and the growth of nuclei are left out, so a ratio of first steps' rates isn't a film's selectivity. This method's transition states missed our check against measurements: r²SCAN+rVV10 put 18 of 19, mostly of small molecules on silicon and metals, lower against the gas than experiments do, and was off by 0.38 eV on average (76% of their mean size, or 3.7 decades in a rate at 250 °C), and rev-vdW-DF2 by 0.30 eV (59%). A second check judged r²SCAN+rVV10's mean errors by pass marks that we fixed beforehand. Its measurements are mostly of small molecules, and its desorptions mostly of weakly bound ones, near 200 K. The 55 free-energy barriers to desorption from metals were 22% off, mostly too high, which passes, but is no better than guessing one value for all (rev-vdW-DF2 was 30% off, mostly too low, and misses). Without Au and Ag r²SCAN+rVV10's error is 32%, which would miss. The 31 on bare oxides and graphite were 18% off, which passes (rev-vdW-DF2 was 29% off, and misses). The 20 prefactors of desorption were 1.5 decades off, mostly too high, which only just passes, but is no better than guessing one value for all. The 16 free-energy barriers to a first reaction on metals were 26% off, mostly too low, which misses (rev-vdW-DF2 was 26% off, mostly too low, and misses). The 14 free-energy barriers to a layer's decomposition on metals were 51% off, mostly too high, which misses, and is no better than guessing one value for all (rev-vdW-DF2 was 50% off, and misses). The worst was four times too high, in a perfect layer that left its fragments no free site, and 3 more layers gave no value. The 10 chances that a precursor reacts at a collision were 4.2 decades off, too high in 8, which misses, and is no better than guessing one value for all (rev-vdW-DF2 was 4.0 decades off, too high in 8, and misses). About half of those references are our estimates from the dose that saturates a face, whereas the calculation is for its best site. The 12 chances that H₂ or CH₄ reacts at a collision with a metal were 1.6 decades off, too high in 12, which passes (rev-vdW-DF2 was 1.0 decades off, too high in 10, and passes). The 43 full layers' densities were 27% off, which misses. On metals the outcome was right for 42 of 43 molecules that react on heating, and 18 of 27 that leave whole, which misses. Another 5 of its slowest cases hadn't ended. No rate was checked for a precursor of Mo, Ru or Hf, on a native oxide, or for any precursor on a layer. The SiO₂ slab isn't in its lowest form. The values here count from the slab as it was prepared, unless they say otherwise.", "definitions": "Energies are electronic ones, in eV, with no zero-point term. A binding energy, a top and a reaction energy count from the surface and the molecule apart, and are negative where they lie lower. A reaction's top is its highest saddle, or what stands in for one, and its products may lie higher still. Its barrier is that top above the whole molecule's bound state, as it's given. No barrier was searched between that state and the gas or a path's start, so the desorption barrier is taken as the binding's size. A reaction's values are those of the site where its path was followed, and its product may lie lower at another. A table of the fastest reaction's rates takes each method's own fastest at each temperature. But on a layer each reaction's way in from the gas was followed too, and gives the top where it's the harder step. A layer's loss counts from the intact layer, with any co-reactant apart. It's that of one of the better-held molecules, so a weaker one may go sooner, and the last ones later. A method that has no value for it is given r²SCAN+rVV10's in the fates. Those and the uptakes are a freshly dosed layer's, before any co-reactant. A star marks what is bound to the surface, and ·H a molecule or ligand that has taken up a hydrogen.", "rates": {"about": "Rates are by transition-state theory, from each named method's energies on r²SCAN+rVV10's structures, with a value for each temperature. The spread is the range of the methods' logarithms. rev-vdW-DF2 and optB88-vdW are close kin, so their agreement shows little. Gases are ideal, with their translation, rigid rotation, symmetry number and spin. Calculated vibrations are r²SCAN+rVV10's harmonic ones, of the whole molecule and of the surface's light atoms that it engages. A small imaginary one counts as real, and any under 50 cm⁻¹ is raised to that. Vibrations from the clean face are r²SCAN+rVV10's harmonic ones for the same sort of state without the inhibitor, so they leave out any entropy that crowding takes. Estimated vibrations come from a rule of ours, which turns a gas's rigid motions into soft vibrations and is fitted to calculated ones, so their prefactors are only typical ones. On 919 calculated states, most of them outside that fit, it misses the free energy's thermal part by 12% on average (about 13-fold in a rate at 280 °C), and by far more with bulky ligands, so it's shifted to match a like calculated state where there is one. Every site is taken to cover 0.2 nm², to match the calculated one, to ignore its neighbours and to trap each molecule that strikes it while it's empty. Desorption follows from that by detailed balance. “At once” marks a constant over kT/h, about 10¹³ s⁻¹, where this theory fails and no spread is given. A reaction's rate is how fast an unreacted site is converted for good, if that were its only reaction. A product can fall back until its by-product leaves, or until a further step uses it up, which is assumed to take a second. Only the time that a site spends unreacted is counted, so a rate can exceed that step's. A layer's group that leaves as a molecule counts as lost only once it's in the gas. An H atom that splits off an arriving molecule on a metal is assumed not to return. The rate includes the wait for a molecule, so it can't exceed the collisions, and methods that all reach that limit may still differ on the barrier. Tunnelling, other conformers and a weakly bound molecule's free gliding are left out, so the spread isn't the whole error. These are single steps on an ideal face, and not rates of growth.", "celsius": [150, 250, 350], "pressures_Pa": {"precursor": 10, "inhibitor": 100, "co-reactant": 100}}, "surfaces": {"Cu(111)": {"is": "bare Cu(111)", "work_function_eV": {"r²SCAN+rVV10": 4.93}}, "SiO₂": {"is": "amorphous SiO₂ with 4.1 OH per nm²", "note": "This is one patch of 1.5 nm² of one glass, whose sites differ from each other and from other patches'. It has strained small rings, and hollows about 5 Å deep.", "its_form_here": "These are the values of another form of the surface, 0.02 eV below the prepared one in r²SCAN+rVV10, to which it relaxed once a molecule was taken off.", "slab's_band_edges_from_the_vacuum_eV": {"r²SCAN+rVV10": {"highest_filled": -7.92, "lowest_empty": -1.74}, "HSE06-D3(BJ)": {"highest_filled": -8.86, "lowest_empty": -1.55}}}}, "precursor_on_the_clean_surfaces": {"Cu(111)": {"cell": "0.88 nm², 64 atoms before the gas, 4×4 k-points and 510 eV", "whole_molecule": {"shortest_distances_Å": {"its Hf to the face's Cu": 2.39, "its I to the face's Cu": 2.74}, "its_most_stretched_bond": "Hf–I, by 10%", "bader_charge_of_the_bound_molecule_e": -0.05, "binding_energy_eV": {"r²SCAN+rVV10": -2.83, "rev-vdW-DF2": -2.14, "optB88-vdW": -2.1, "spread": "0.73 eV (26%)"}, "vibrations": "calculated", "desorption": {"log10_prefactor_per_second_at_250_C": 17.4, "log10_rate_constant_per_second": {"r²SCAN+rVV10": [-15.0, -8.8, -4.6], "rev-vdW-DF2": [-6.8, -2.1, 1.0], "optB88-vdW": [-6.3, -1.8, 1.3], "spread": [8.7, 7.0, 5.9]}}}, "fastest_reaction_by_r²SCAN+rVV10_at_250_C": {"equation": "HfI₄ → HfI₃* + I*", "doubts": ["Some of these results are doubtful; see the notes after them."], "sort": "scission of its Hf–I bond", "lengths_at_its_top_Å": {"Hf–I, parting": 3.89}, "bader_charge_of_the_gas's_atoms_at_its_end_e": 0.03, "barrier_eV": {"r²SCAN+rVV10": 0.2, "rev-vdW-DF2": 0.16, "optB88-vdW": 0.14, "spread": "0.06 eV (30%)"}, "top_eV": {"r²SCAN+rVV10": -2.63, "rev-vdW-DF2": -1.97, "optB88-vdW": -1.96, "spread": "0.67 eV (25%)"}, "reaction_energy_eV": {"r²SCAN+rVV10": -2.74, "rev-vdW-DF2": -2.12, "optB88-vdW": -2.14, "spread": "0.62 eV (23%)"}, "vibrations": "calculated", "log10_prefactor_per_second_at_250_C": 12.3, "notes_on_the_results": {"doubts": ["By r²SCAN+rVV10 at 250 °C its product mostly falls back, so its rate rests on the assumed further step, and would be higher if that is quicker, as when its parts move apart on the metal or one of them desorbs."]}}, "log10_rate_of_the_fastest_reaction_per_site_per_second": {"r²SCAN+rVV10": [-0.8, -0.6, -0.4], "rev-vdW-DF2": [0.0, 0.1, 0.1], "optB88-vdW": [0.8, 0.7, 0.6], "spread": [1.6, 1.3, 1.0]}}, "SiO₂": {"cell": "1.45 nm², 101 atoms before the gas, 1×1 k-points and 540 eV", "whole_molecule": {"shortest_distances_Å": {"its Hf to the face's O": 2.27, "its I to the face's H": 2.64}, "its_most_stretched_bond": "Hf–I, by 6%", "bader_charge_of_the_bound_molecule_e": -0.02, "binding_energy_eV": {"r²SCAN+rVV10": -1.35, "rev-vdW-DF2": -1.09, "optB88-vdW": -1.35, "HSE06-D3(BJ)": -1.64, "ωB97M-V": -1.52, "spread": "0.55 eV (41%)"}, "vibrations": "calculated", "desorption": {"log10_prefactor_per_second_at_250_C": 18.6, "log10_rate_constant_per_second": {"r²SCAN+rVV10": [3.4, 6.3, 8.3], "rev-vdW-DF2": [6.5, 8.8, 10.4], "optB88-vdW": [3.4, 6.3, 8.3], "HSE06-D3(BJ)": [0.0, 3.5, 5.9], "ωB97M-V": [1.4, 4.7, 6.9], "spread": [6.5, 5.3, 4.5]}}}, "fastest_reaction_by_r²SCAN+rVV10_at_250_C": {"equation": "O–H* + HfI₄ → O–HfI₃* + HI", "sort": "exchange of its I with the face's O–H", "lengths_at_its_top_Å": {"O–H, parting": 1.35, "H–I, forming": 1.8, "Hf–O, forming": 2.02}, "barrier_eV": {"r²SCAN+rVV10": 0.54, "rev-vdW-DF2": 0.51, "optB88-vdW": 0.49, "HSE06-D3(BJ)": 0.7, "ωB97M-V": 0.7, "spread": "0.21 eV (39%)"}, "top_eV": {"r²SCAN+rVV10": -0.81, "rev-vdW-DF2": -0.58, "optB88-vdW": -0.86, "HSE06-D3(BJ)": -0.94, "ωB97M-V": -0.83, "spread": "0.36 eV (44%)"}, "reaction_energy_with_the_by_product_in_the_gas_eV": {"r²SCAN+rVV10": -0.58, "rev-vdW-DF2": -0.41, "optB88-vdW": -0.64, "HSE06-D3(BJ)": -0.67, "ωB97M-V": -0.8, "spread": "0.39 eV (67%)"}, "the_same_with_the_product_settled_to_a_lower_form_which_the_rates_do_not_use_eV": {"r²SCAN+rVV10": -0.7, "rev-vdW-DF2": -0.58, "optB88-vdW": -0.75, "HSE06-D3(BJ)": -0.79, "ωB97M-V": -0.87, "spread": "0.29 eV (41%)"}, "desorption_barrier_of_the_by_product_eV": {"r²SCAN+rVV10": 0.32, "rev-vdW-DF2": 0.29, "optB88-vdW": 0.37, "HSE06-D3(BJ)": 0.41, "ωB97M-V": 0.3, "spread": "0.12 eV (38%)"}, "vibrations": "calculated", "log10_prefactor_per_second_at_250_C": 13.8}, "log10_rate_of_the_fastest_reaction_per_site_per_second": {"r²SCAN+rVV10": [4.0, 3.9, 3.9], "rev-vdW-DF2": [4.0, 3.9, 3.7], "optB88-vdW": [4.0, 3.9, 3.9], "HSE06-D3(BJ)": [4.0, 3.9, 3.9], "ωB97M-V": [4.0, 3.9, 3.9], "spread": [0.0, 0.0, 0.2]}}}, "inhibitor_on_the_clean_surfaces": {"Cu(111)": {"cell": "0.88 nm², 64 atoms before the gas, 4×4 k-points and 510 eV", "whole_molecule": {"shortest_distances_Å": {"its C to the face's Cu": 2.06}, "its_most_stretched_bond": "C–C, by 14%", "bader_charge_of_the_bound_molecule_e": -0.64, "binding_energy_eV": {"r²SCAN+rVV10": -1.9, "rev-vdW-DF2": -1.41, "optB88-vdW": -1.36, "spread": "0.54 eV (28%)"}, "vibrations": "calculated", "desorption": {"log10_prefactor_per_second_at_250_C": 18.7, "log10_rate_constant_per_second": {"r²SCAN+rVV10": [-3.5, 0.7, 3.6], "rev-vdW-DF2": [2.3, 5.4, 7.5], "optB88-vdW": [3.0, 6.0, 8.0], "spread": [6.5, 5.3, 4.4]}}}, "fastest_reaction_by_r²SCAN+rVV10_at_250_C": {"equation": "hexyne → C₆H₉* + H*, by C–H scission", "doubts": ["Some of these results are doubtful; see the notes after them."], "sort": "scission of one of its C–H bonds", "lengths_at_its_top_Å": {"C–H, parting": 1.68}, "bader_charge_of_the_gas's_atoms_at_its_end_e": -0.85, "barrier_eV": {"r²SCAN+rVV10": 1.2, "rev-vdW-DF2": 1.21, "optB88-vdW": 1.3, "spread": "0.10 eV (8%)"}, "top_eV": {"r²SCAN+rVV10": -0.71, "rev-vdW-DF2": -0.2, "optB88-vdW": -0.06, "spread": "0.65 eV (92%)"}, "reaction_energy_eV": {"r²SCAN+rVV10": -1.31, "rev-vdW-DF2": -0.74, "optB88-vdW": -0.63, "spread": "0.68 eV (52%)"}, "vibrations": "calculated", "log10_prefactor_per_second_at_250_C": 13.7, "notes_on_the_results": {"doubts": ["By r²SCAN+rVV10 at 250 °C its H could return within a second, so its rate holds only if that H is carried off.", "Its reaction energy is that of a lower form of the product, to which no way was calculated."]}}, "log10_rate_of_the_fastest_reaction_per_site_per_second": {"r²SCAN+rVV10": [1.2, 3.6, 5.0], "rev-vdW-DF2": [1.0, 3.1, 2.9], "optB88-vdW": [0.0, 1.9, 1.7], "spread": [1.2, 1.7, 3.3]}}}, "inhibitor_layers": {"Cu(111)": {"form": "a layer of C₆H₉ from hexyne, held by C–Cu bonds (hexyne → C₆H₉* + ½ H₂)", "molecules_in_the_cell": 4, "molecules_per_nm2": 2.7, "height_Å": 4.5, "bonds_to_the_face": {"C–Cu": {"for_each_molecule": 7.0, "mean_Å": 2.12}}, "share_of_the_face_hidden_from_above": 0.88, "widest_opening_from_above_Å": 2.2, "widest_opening_with_one_missing_Å": 3.4, "energy_of_adding_the_first_eV": {"r²SCAN+rVV10": -0.95, "rev-vdW-DF2": -0.55, "optB88-vdW": -0.5, "spread": "0.45 eV (47%)"}, "loss_by_H₂O": {"equation": "C₆H₉* + H₂O → hexyne + OH*", "doubts": ["Some of these results are doubtful; see the notes after them."], "top_eV": {"r²SCAN+rVV10": 0.21, "rev-vdW-DF2": 0.33, "optB88-vdW": 0.29, "spread": "0.12 eV (57%)"}, "reaction_energy_with_the_by_product_in_the_gas_eV": {"r²SCAN+rVV10": 0.67, "rev-vdW-DF2": 0.56, "optB88-vdW": 0.51, "spread": "0.16 eV (24%)"}, "vibrations": "calculated", "log10_rate_per_molecule_per_second": {"r²SCAN+rVV10": [-1.1, -0.1, 0.2], "rev-vdW-DF2": [-1.7, -1.1, -0.7], "optB88-vdW": [-1.3, -0.7, -0.4], "spread": [0.6, 1.0, 0.9]}, "notes_on_the_results": {"doubts": ["A stretch of its way has no located saddle, and a higher one may lie there.", "The layer is crowded, in that its weakest molecule gains 0.4 eV less than a lone one in r²SCAN+rVV10. Any one molecule's loss can relieve that, so a fast loss may only thin the layer."]}}}, "SiO₂": {"form": "a layer of C₆H₁₁ from hexyne, held by C–O bonds, in place of some of the face's H (hexyne + H* → C₆H₁₁*)", "doubts": ["Some of these results are doubtful; see the notes after them."], "molecules_in_the_cell": 5, "molecules_per_nm2": 3.4, "height_Å": 4.4, "bonds_to_the_face": {"C–O": {"for_each_molecule": 1.0, "mean_Å": 1.39}}, "share_of_the_face_hidden_from_above": 0.94, "widest_opening_from_above_Å": 1.2, "widest_opening_with_one_missing_Å": 4.1, "face's_protons_left_in_the_cell": {"O–H": 1}, "energy_of_adding_the_first_eV": {"r²SCAN+rVV10": -1.68, "rev-vdW-DF2": -1.61, "optB88-vdW": -1.79, "HSE06-D3(BJ)": -1.78, "ωB97M-V": -1.64, "spread": "0.18 eV (11%)"}, "notes_on_the_results": {"doubts": ["By r²SCAN+rVV10 this form wouldn't be taken up in 100 s at 100 Pa and then stay for a second, between 100 and 300 °C, so the layer may not form.", "The layer with a hole lies 0.3 eV above the best packing of as many molecules, and one of its face's atoms is 1.6 Å from its place on the clean face. So the hole may be more reactive than a site that was never filled."]}}}, "precursor_on_a_full_layer": {"Cu(111)": {"note": "These take the layer as given, though r²SCAN+rVV10 doesn't show it to stay at 150 °C.", "cell": "1.48 nm², with 168 atoms in the slab and its layer, 2×2 k-points and a cutoff of 510 eV", "doubts": ["Some of these results are doubtful; see the notes after them."], "not_searched": ["No attack on the inhibitor was searched, since none of the usual sorts suits it and this precursor."], "whole_molecule": {"shortest_distances_Å": {"its I to the face's Cu": 2.63, "its Hf to an inhibitor's C": 2.27}, "height_of_its_Hf_above_the_undisturbed_layer's_highest_heavy_atom_Å": 0.5, "bader_charge_of_the_bound_molecule_e": -0.04, "binding_energy_eV": {"r²SCAN+rVV10": -1.37, "rev-vdW-DF2": -1.05, "optB88-vdW": -1.3, "spread": "0.32 eV (23%)"}, "vibrations": "estimated", "desorption": {"log10_prefactor_per_second_at_250_C": 18.2, "log10_rate_constant_per_second": {"r²SCAN+rVV10": [2.6, 5.6, 7.6], "rev-vdW-DF2": [6.5, 8.7, 10.2], "optB88-vdW": [3.5, 6.3, 8.2], "spread": [3.9, 3.1, 2.6]}}}, "fastest_reaction_by_r²SCAN+rVV10_at_250_C": {"equation": "HfI₄ → HfI₃* + I*", "doubts": ["Some of these results are doubtful; see the notes after them."], "sort": "scission of its Hf–I bond", "lengths_at_its_top_Å": {"Hf–I, parting": 3.98}, "barrier_eV": {"r²SCAN+rVV10": 0.2, "rev-vdW-DF2": 0.24, "optB88-vdW": 0.28, "spread": "0.08 eV (40%)"}, "top_eV": {"r²SCAN+rVV10": -1.17, "rev-vdW-DF2": -0.8, "optB88-vdW": -1.02, "spread": "0.37 eV (32%)"}, "reaction_energy_eV": {"r²SCAN+rVV10": -1.25, "rev-vdW-DF2": -0.88, "optB88-vdW": -1.08, "spread": "0.37 eV (30%)"}, "vibrations": "from the clean face and estimated", "log10_prefactor_per_second_at_250_C": 13.1, "notes_on_the_results": {"doubts": ["By r²SCAN+rVV10 at 250 °C its product mostly falls back, so its rate rests on the assumed further step, and would be higher if that is quicker.", "The search moved inhibitors by up to 2.4 Å across the face, and the energies include that. No barrier to those moves was calculated, so the layer may block more than this shows."]}}, "log10_rate_of_the_fastest_reaction_per_site_per_second": {"r²SCAN+rVV10": [-0.9, -2.2, -4.0], "rev-vdW-DF2": [-4.0, -5.8, -7.0], "optB88-vdW": [-2.2, -3.9, -5.4], "spread": [3.1, 3.6, 3.0]}, "notes_on_the_results": {"doubts": ["The search moved inhibitors by up to 2.3 Å across the face, and the energies include that. No barrier to those moves was calculated, so the layer may block more than this shows."]}}, "SiO₂": "It wasn't calculated, since this layer isn't shown to stay at any of these temperatures, by any of the methods."}, "precursor_on_a_layer_with_one_molecule_missing": {"Cu(111)": {"note": "These take the layer as given, though r²SCAN+rVV10 doesn't show it to stay at 150 °C.", "cell": "1.48 nm², with 153 atoms in the slab and its layer, 2×2 k-points and a cutoff of 510 eV", "doubts": ["Some of these results are doubtful; see the notes after them."], "not_searched": ["No further reaction was searched, since in the learned potential the precursor reacts freely with the face itself."], "whole_molecule": {"shortest_distances_Å": {"its Hf to the face's Cu": 2.75, "its Hf to an inhibitor's C": 2.26}, "height_of_its_Hf_above_the_undisturbed_layer's_highest_heavy_atom_Å": -1.1, "bader_charge_of_the_bound_molecule_e": 0.1, "binding_energy_eV": {"r²SCAN+rVV10": -2.72, "rev-vdW-DF2": -2.18, "optB88-vdW": -2.21, "spread": "0.54 eV (20%)"}, "vibrations": "estimated", "desorption": {"log10_prefactor_per_second_at_250_C": 18.2, "log10_rate_constant_per_second": {"r²SCAN+rVV10": [-13.4, -7.3, -3.2], "rev-vdW-DF2": [-7.1, -2.2, 1.0], "optB88-vdW": [-7.4, -2.5, 0.8], "spread": [6.3, 5.1, 4.2]}}}, "fastest_reaction_by_r²SCAN+rVV10_at_250_C": {"equation": "HfI₄ → HfI₃* + I*", "doubts": ["Some of these results are doubtful; see the notes after them."], "sort": "scission of its Hf–I bond", "lengths_at_its_top_Å": {"Hf–I, parting": 3.71}, "barrier_eV": {"r²SCAN+rVV10": 0.09, "rev-vdW-DF2": 0.07, "optB88-vdW": 0.05, "spread": "0.04 eV"}, "top_eV": {"r²SCAN+rVV10": -2.63, "rev-vdW-DF2": -2.11, "optB88-vdW": -2.16, "spread": "0.52 eV (20%)"}, "reaction_energy_eV": {"r²SCAN+rVV10": -3.07, "rev-vdW-DF2": -2.43, "optB88-vdW": -2.48, "spread": "0.64 eV (21%)"}, "vibrations": "from the clean face and estimated", "log10_prefactor_per_second_at_250_C": 13.1, "notes_on_the_results": {"doubts": ["The search moved inhibitors by up to 2.1 Å across the face, and the energies include that. No barrier to those moves was calculated, so the layer may block more than this shows."]}}, "log10_rate_of_the_fastest_reaction_per_site_per_second": {"r²SCAN+rVV10": [3.9, 3.7, 3.4], "rev-vdW-DF2": [3.4, 3.0, 2.7], "optB88-vdW": [3.5, 3.1, 2.8], "spread": [0.5, 0.7, 0.7]}, "notes_on_the_results": {"doubts": ["The search moved inhibitors by up to 1.7 Å across the face, and the energies include that. No barrier to those moves was calculated, so the layer may block more than this shows."]}}, "SiO₂": "It wasn't calculated, since this layer isn't shown to stay at any of these temperatures, by any of the methods."}, "comparison": {"about": "These are calculated steps on ideal slabs, and no forecast of whether or where a film grows, even where the methods agree. A rule that we built on such steps called 22 of 50 published cases of selective deposition rightly (44%), where always saying “no selectivity” gets 25. What follows comes from the same states as the rates above. The precursor's uptake is how often an empty site gains it for at least a second. Where the bound molecule stays that long, every collision is assumed to count, less any that a calculated saddle before that state turns back. Otherwise it's the collisions times the chance of its likeliest reaction that leaves its central atom there. It has a range where a product can fall back or carry that atom off, or where the whole molecule, if it ignored its neighbours, would fill most sites but leaves within a second, as the further step that uses that state up takes a second or no time. Where r²SCAN+rVV10 has a by-product leave within that second, its calculated exit is the further step, and gives no range. By our own criterion the inhibitor stays where a lone molecule takes the layer's form within 100 s at 100 Pa, and then can't return to the gas within a second. A form that loses an H to a metal, or an acidic one to a bare metallic nitride's N or a metal's adsorbed O (whose hop to the metal is assumed), stays instead unless it's over 0.2 eV uphill in free energy, with that H adsorbed or gone as H₂ at 0.1 Pa, and always where we lack the H's energy. The layer is then taken to be complete, unless heat removes one of its molecules, or takes one over the top of a scission on a metal (other than a β hydrogen's), within a second, which may only thin it, and the precursor then has no rate. Nor has it where a form that wouldn't last crosses such a top, or loses one of two fragments other than H, sooner than it returns to the gas. Otherwise, where no form stays the surface is taken to be clean, though a few molecules may still break there, and where only another form does, whose layer wasn't calculated, the precursor has no rate. A layer is full by our own cut-off on what a further molecule gains, and a missing molecule's site is as it was before the inhibitor came. Further bonds, cross-links and reactions of a molecule's leftover ligands are left out, and only a few sorts of loss were searched. A form that has given off a by-product is assumed not to return, though on a hydroxylated oxide it might, by taking a neighbouring OH's proton.", "the_inhibitor's_fate": {"Cu(111)": {"note": "These leave out its decomposition, which has no calculated rate.", "r²SCAN+rVV10": ["stays in another form", "stays unless it decomposes", "stays unless it decomposes"], "rev-vdW-DF2": ["stays but may not fill its layer", "stays but may not fill its layer", "stays only if its by-product can't return"], "optB88-vdW": ["stays but may not fill its layer", "stays only if its by-product can't return", "stays only if its by-product can't return"]}, "SiO₂": {"r²SCAN+rVV10": ["reacts too slowly to stay", "reacts too slowly to stay", "reacts too slowly to stay"], "rev-vdW-DF2": ["reacts too slowly to stay", "reacts too slowly to stay", "reacts too slowly to stay"], "optB88-vdW": ["reacts too slowly to stay", "reacts too slowly to stay", "reacts too slowly to stay"], "HSE06-D3(BJ)": ["reacts too slowly to stay", "reacts too slowly to stay", "reacts too slowly to stay"], "ωB97M-V": ["reacts too slowly to stay", "reacts too slowly to stay", "reacts too slowly to stay"]}}, "log10_of_the_precursor's_uptake_on_Cu(111)_over_that_on_SiO₂": {"without the inhibitor": {"r²SCAN+rVV10": [0.0, 0.0, 0.0], "rev-vdW-DF2": [0.0, 0.0, -0.8], "optB88-vdW": [0.0, 0.0, -0.8], "spread": [0.0, 0.0, 0.8]}}, "at_250_C": {"the inhibitor": "By r²SCAN+rVV10, on Cu(111) the inhibitor stays unless it decomposes, and on SiO₂ it reacts too slowly to stay. On Cu(111) the layer's form lasts only if the H that it loses is carried off. On Cu(111) H₂O removes a better-held molecule of the layer in very roughly 10^0 s (C₆H₉* + H₂O → hexyne + OH*, +0.7 eV), which may only thin it, as it's crowded. What that leaves can differ from the calculated gap. On Cu(111) no rate is given for the layer's loss by heat.", "without the inhibitor": "By r²SCAN+rVV10, on Cu(111) the precursor binds by 2.8 eV and stays, and is assumed to be taken up at every collision, which is an upper limit, as any barrier on its way in is left out. On SiO₂ the precursor is taken up by reacting (O–H* + HfI₄ → O–HfI₃* + HI), at about 10^4 s⁻¹. Its calculated uptake is within tenfold on the two by all 3 methods. It's over 1 s⁻¹ on both by all 3 methods."}}, "run_times": {"about": "Measured hours of all the calculations that this pair draws on, most of which other records share. A card is a GPU.", "programs": ["dft", "dft", "PET-MAD-S 1.6.0", "simple-dftd3 1.7"], "r²SCAN+rVV10": {"core_hours": 665.04}, "rev-vdW-DF2": {"core_hours": 141.57}, "optB88-vdW": {"core_hours": 118.46}, "HSE06-D3(BJ)": {"core_hours": 1.02, "card_hours": 0.12}, "ωB97M-V": {"core_hours": 7.37, "card_hours": 0.22}, "searches, and other runs": {"core_hours": 289.23, "card_hours": 0.16}}}